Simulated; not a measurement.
{"material": "amorphous In₉₀Mg₁₀ oxide", "nominal_atomic_percent": {"In": 36.73, "Mg": 4.08, "O": 59.18}, "how_its_cells_were_made": "The learned potential PET-MAD-S 1.6 cooled 6 melts of about 98 atoms (starting temperature 3200 to 3400 K) at 69 to 75 K/ps, with its pressure corrected to DFT's, to 45% of their starting temperature, and then to 300 K in a few ps. VASP, in r²SCAN+rVV10 without spin, then relaxed each glass's atoms and volume at 0 K. Springs kept the hot anions from pairing. So fast a quench leaves more disorder than a real glass has, and the composition may really crystallise or unmix.", "cell": "Number 5 of 6. One cell's values scatter about the glass's.", "atoms_in_the_cell": {"In": 36, "Mg": 4, "O": 58}, "structure": {"method": "A learned potential's quench, last relaxed in r²SCAN+rVV10 by our DFT code.", "cubic_cell_side_angstrom": 10.905, "positions_angstrom": {"In": [[9.68, 9.94, 0.11], [3.12, 5.33, 3.77], [7.56, 7.42, 3.27], [10.49, 5.77, 5.35], [1.31, 0.27, 8.35], [6.65, 1.42, 0.71], [1.36, 2.61, 5.69], [3.73, 8.4, 9.35], [0.36, 4.82, 2.26], [3.96, 2.27, 8.83], [2.03, 5.08, 10.39], [7.62, 4.89, 6.26], [10.26, 4.41, 8.43], [10.86, 8.22, 2.57], [4.05, 10.27, 6.15], [4.45, 3.13, 5.79], [0.74, 0.39, 2.82], [9.49, 0.63, 6.49], [2.3, 5.73, 7.23], [8.58, 8.28, 6.02], [6.28, 9.15, 0.76], [9.21, 2.6, 3.35], [5.09, 6.14, 1.13], [6.63, 4.42, 3.46], [10.52, 2.08, 0.18], [7.23, 2.58, 8.64], [8.47, 10.42, 3.18], [0.19, 8.1, 8.26], [7.73, 7.11, 8.93], [3.27, 2.82, 2.11], [0.97, 9.06, 5.39], [6.59, 10.38, 8.65], [4.98, 5.37, 8.96], [3.63, 8.49, 3.18], [2.79, 10.88, 0.63], [7.91, 4.34, 0.54]], "Mg": [[10.2, 6.59, 10.54], [4.89, 0.42, 3.1], [6.81, 1.38, 5.54], [5.12, 6.91, 6.14]], "O": [[1.64, 8.02, 3.79], [3.38, 6.69, 2.28], [0.23, 2.04, 4.06], [5.69, 7.95, 2.33], [7.55, 0.86, 7.32], [0.41, 3.67, 10.03], [7.49, 9.16, 4.53], [10.53, 9.98, 3.98], [0.68, 6.17, 9.11], [4.72, 4.42, 2.63], [3.88, 6.99, 7.8], [0.68, 4.42, 6.72], [8.8, 5.46, 9.84], [9.8, 3.64, 1.56], [1.76, 9.19, 9.02], [2.62, 1.05, 9.73], [7.56, 10.4, 10.53], [5.89, 4.56, 10.68], [4.55, 1.43, 1.39], [9.58, 7.31, 4.22], [3.08, 10.5, 2.86], [10.18, 9.52, 6.79], [3.66, 6.44, 10.43], [9.15, 6.41, 6.97], [2.19, 4.39, 1.41], [9.58, 8.22, 9.71], [6.45, 3.3, 5.25], [8.94, 4.4, 4.51], [5.78, 1.34, 9.61], [4.65, 9.95, 8.1], [2.98, 3.02, 4.22], [7.4, 8.73, 7.66], [3.82, 5.26, 5.74], [1.57, 1.63, 1.36], [0.71, 9.75, 1.21], [0.18, 1.63, 7.17], [8.24, 2.47, 10.48], [7.32, 2.83, 2.25], [4.31, 8.47, 5.16], [6.58, 10.79, 2.21], [4.22, 9.47, 0.18], [7.31, 5.77, 1.96], [6.43, 6.02, 7.6], [1.07, 5.06, 4.11], [0.94, 7.22, 6.48], [6.61, 6.19, 4.81], [8.66, 3.53, 7.48], [8.79, 8.76, 1.8], [3.11, 4.29, 8.78], [2.01, 10.52, 6.35], [5.06, 0.82, 5.04], [0.07, 6.58, 1.31], [10.52, 0.46, 9.74], [8.5, 1.07, 4.68], [3.06, 2.06, 6.9], [5.46, 3.39, 7.81], [9.6, 0.82, 1.82], [6.18, 7.55, 10.27]]}}, "density": {"method": "The volume that VASP's r²SCAN+rVV10 gave after the learned potential's quench.", "known_error": "It was 4% from the measured density (root mean square) in 45 oxide glasses and dense films.", "g_per_cm3": 6.61}, "thermal_conductivity": {"method": "Calculated by the harmonic theory of Allen and Feldman, in r²SCAN+rVV10 without spin, by our plane-wave PAW DFT code. That relaxed the cell's atoms again at its volume, to 0.003 eV/Å, and found its force constants by perturbation theory, at 500 eV and Γ. They were interpolated to 4×4×4 wavevectors, with the long-ranged forces of the Born charges. A mode's diffusivity sums its couplings to the others by the heat flux, and we gave that sum's delta function a Gaussian's standard deviation of 1 meV, which is four spacings of the lower half of the modes. The modes have Bose–Einstein statistics, and the structure is frozen at every temperature. Anharmonicity, the long free paths of sound waves, any electrons' heat and a film's interfaces are left out.", "known_error": "It usually reads low, and it failed its check on films. For about 55 bulk oxide glasses at room temperature, it gave a median 0.8 of the measured value, and 0.65 to 1.1 for eight in ten. About a quarter of those were measured as diffusivities, which we multiplied by our own heat capacities. For 19 oxide and nitride films the median was 0.8 too, but that range was 0.5 to 1.6, and it predicted the changes between one laboratory's films no better than assuming none. In–Zn and In–Ga–Zn oxides read 0.45 to 0.75, and no oxide of Hf or Zr could be checked. Other temperatures are nearly unchecked, and the cold values can be much lower still, as Si₃N₄'s was at 100 K.", "at_300_k_w_per_m_k": 0.757, "along_x_y_and_z_at_300_k_w_per_m_k": [0.726, 0.754, 0.79], "by_temperature_w_per_m_k": {"100 K": 0.429, "150 K": 0.56, "200 K": 0.652, "250 K": 0.714, "300 K": 0.757, "400 K": 0.808, "500 K": 0.835, "600 K": 0.851}}, "dielectric_response": {"method": "Perturbation theory in r²SCAN+rVV10 by our DFT code, on a shifted 2×2×2 mesh, with the ions' part from the harmonic modes at Γ. One soft mode can dominate that part in a cell.", "known_error": "These weren't themselves checked against measurements. In 356 oxide cells both constants were a median 2% above those of a method in VASP, whose static constant erred by about 25% against measured oxides. That one was 1.6 to 1.8 times too high for five of nine films with much La or Zr, and only 0.4 to 0.6 of the four highest measured constants, those of Nb₂O₅, SrTa₂O₆, LaLuO₃ and a bismuth borate.", "electronic_dielectric_constant": 4.4, "static_dielectric_constant": 15.5, "mean_born_charges_e": {"In": 3.23, "Mg": 2.02, "O": -2.15}}, "run_times": ["r²SCAN+rVV10 relaxation, perturbation theory with a field and Allen–Feldman sums in our DFT code (98 atoms): 677 s on 16 vCPUs (AMD EPYC)."]}